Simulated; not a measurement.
{"formula": "Sr2ErRuO6", "space_group": "P2_1/c", "property": "altermagnetism and spin splitting", "method": {"name": "r²SCAN", "program": "our DFT code", "known_error": "Its classing of a given order agreed with a second analysis for all 137 antiferromagnets in our tests, and r²SCAN overstated the largest splitting by 40% in the one metal that we set against photoemission (Yang et al., arXiv:2405.12575)."}, "notes": ["A mean splitting is over a k-mesh with points where symmetry allows no splitting, which in our tests made it typically 5% too low, and can hide most of a small one.", "The class leaves out the moments of the 4f electrons that are held in the core, and so holds only while those have no order of their own.", "The remaining notes are on the crystal's structure and ground state.", "Er is calculated as trivalent, with its 4f electrons held in the core, so their moment and levels are left out. Its PAW file is pslibrary's, regenerated with an added f projector that was set by agreement with VASP.", "r²SCAN can choose the wrong magnetic order, or give one to a crystal that really has none."], "caution": "Some of these results are doubtful; see the notes after them.", "values": {"is_altermagnet_without_4f_moments": true, "largest_spin_moment_within_a_sphere_without_4f_moments_μB": 1.59, "wave_type": "d", "mean_splitting_in_the_top_1_eV_of_filled_states_eV": 0.013, "mean_splitting_in_the_bottom_1_eV_of_empty_states_eV": 0.007, "largest_splitting_in_those_filled_states_eV": 0.102, "is_clearly_below_other_sorts_of_order": false, "best_other_order_less_best_altermagnet_meV_per_magnetic_atom": -0.7}, "structure": {"cell": {"a": 5.748, "b": 5.774, "c": 9.936, "beta": 125.05}, "sites": [["Sr", "4e", 0.2574, 0.0308, 0.7507], ["Er", "2a", 0, 0, 0], ["Ru", "2d", 0.5, 0, 0.5], ["O", "4e", 0.1966, 0.015, 0.2651], ["O", "4e", 0.268, 0.7031, 0.0357], ["O", "4e", 0.3362, 0.2306, 0.0369]], "relaxed_in": "r²SCAN", "starting_structure": "a measured one from the Crystallography Open Database"}, "ground_state": {"method": "r²SCAN", "program": "our DFT code", "energy_above_hull_meV_per_atom": 0, "magnetic_order_without_4f_moments": "antiferromagnetic"}, "notes_on_the_results": {"notes": ["These values belong to the calculated collinear order, which may well not be the real one, and another order would have others. With no atom moved, an order that alternates from cell to cell lies 0.7 meV per Ru lower than the order that the search found.", "In the calculated order, spins are opposed in 2/3 of the Ru–Ru pairs at 5.75 Å and in 2/3 at 5.77 Å. The real crystal's pattern can be another.", "It is an altermagnet, of d-wave type. No translation or inversion takes one spin's atoms to the other's, but a twofold screw rotation does. So the two spins' bands are split, with a sign that changes across two surfaces through Γ. Of the orders that were searched, the best that isn't an altermagnet lies within 0.5 meV per Ru of it, which is too close to rank. That compares the best order of each sort on the structure and k-points of the search's rougher runs, and so leaves out what each gains by relaxing. The two oppose about the same shares of the near pairs of spins, so a list of orders by those shares may show them as one. An order that alternates from cell to cell is no altermagnet. For each of the 7 distinct ways to double the cell, the one that is most like this order was also run, with no atom moved from this order's own relaxed structure. The lowest of those, which alternates across the (110) planes, lies 0.7 meV per Ru lower. The energy that is given for the best other order counts the lowest of the doubled cells too.", "The splittings leave out spin–orbit coupling, and are between each band and the same band of the other spin at its k-point. The largest splitting found in the top 1 eV of the filled states is 0.10 eV, between −1.02 and −0.92 eV from the valence top, at a point near k = (0.3, 0.3, 0.08). Bands are paired in order of energy, which understates a splitting where they cross. Here k is in the reciprocal axes of the conventional cell.", "The remaining notes are on the crystal's structure and ground state.", "Without a U, the gap in r²SCAN of a compound with moments on an open d shell can be several times too narrow.", "The ground state leaves out spin–orbit coupling, which is strong on Ru, and can change or remove the moments, and with them the order and any gap."]}, "run_times": {"this_property": ["Our DFT code, r²SCAN single point, 8 runs (spin-polarised): from 22 s (20 atoms, 64 k-points) to 39 s (40 atoms, 32 k-points) on 16 vCPUs (AMD EPYC), summing to 4.2 min."]}}